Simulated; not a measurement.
{"formula": "CuMoTeO6", "space_group": "P2_12_12", "property": "relaxed structure and formation energy", "method": {"name": "r²SCAN+rVV10", "program": "dft", "known_error": "On layered crystals in our tests, it missed measured formation enthalpies by 0.08 eV per atom and volumes by 1.9% on average. Its competing phases and elements may have used any of our builds. Put on one zero, their energies agreed within 0.13 meV per atom in nine of ten, but about one magnetic run in fifty ended in another state."}, "notes": ["A learned potential took the relaxation's first steps, and DFT finished it. No distortion of lower symmetry was looked for, except any that an order of spins or orbitals brings, so the crystal may be unstable against one.", "The values with spin–orbit coupling rest on a further run, with no atom moved and the spins started along c. All the others leave it out.", "The hull is built from a list of measured and predicted phases of these elements, in the same method. Most of those were relaxed by a learned potential and then loosely by DFT, which in a few left the potential's cell as it was.", "In our tests the cohesive energies of 22 transition metals missed by 0.4 eV per atom on average, and a compound carries its elements' errors in proportion.", "A label such as O1 counts that element's sites, in the structure's order.", "The formation energy is relative to fcc Cu, bcc Mo, trigonal Te and O₂ molecules.", "Our list of phases has no other structure of this formula, so none was compared.", "r²SCAN binds monovalent Cu in oxides too weakly against divalent Cu and the metal, by about 0.1 eV for each Cu atom in our test against measurement. So it makes Cu₂O unstable against CuO and Cu, though the real one is stable.", "Without a U, the gap in r²SCAN+rVV10 of a compound with moments on an open d shell can be several times too narrow.", "r²SCAN+rVV10 can choose the wrong magnetic order, or give one to a crystal that really has none."], "caution": "Some of these results are doubtful; see the notes after them.", "structure": {"cell": {"a": 4.898, "b": 5.393, "c": 8.705}, "sites": [["Cu", "2a", 0, 0, 0.0295], ["Mo", "2b", 0, 0.5, 0.6969], ["Te", "2b", 0, 0.5, 0.2479], ["O", "4c", 0.1412, 0.2858, 0.5762], ["O", "4c", 0.2147, 0.1632, 0.2017], ["O", "4c", 0.2502, 0.1563, 0.8874]], "relaxed_in": "r²SCAN+rVV10", "before_relaxation": {"source": "a calculated one from the Open Quantum Materials Database", "space_group": "P2_12_12", "cell": {"a": 4.947, "b": 5.325, "c": 8.597}, "sites": [["Cu", "2a", 0, 0, 0.0272], ["Mo", "2b", 0, 0.5, 0.6935], ["Te", "2b", 0, 0.5, 0.2544], ["O", "4c", 0.1479, 0.2848, 0.5682], ["O", "4c", 0.2165, 0.1658, 0.2031], ["O", "4c", 0.25, 0.1622, 0.8843]]}}, "values": {"formation_energy_eV_per_atom": -1.475, "energy_above_hull_meV_per_atom": 25, "cohesive_energy_eV_per_atom": 4.78, "band_gap_eV": 0.97, "gap_is_direct": false, "least_direct_gap_eV": 1.09, "density_g_per_cm3": 5.53, "volume_Å3_per_atom": 12.77, "magnetic_order": "ferromagnetic", "kind_of_order_is_decided_in_this_method": false, "net_moment_μB_per_formula_unit": 1.0, "formation_energy_with_spin_orbit_eV_per_atom": -1.468, "band_gap_with_spin_orbit_eV": 0.97, "dimensions_of_bonding": 2, "is_polar": false, "nearest_neighbours_Å": {"Mo–O": 1.71, "Te–O": 1.9, "Cu–O": 1.93}, "neighbours": {"Cu": "6 O (2 at 1.93, 2 at 2.03 and 2 at 2.34 Å) [CuO₆ octahedron, uneven bonds, angles 72 to 102°]", "Mo": "4 O (2 at 1.71 and 2 at 1.87 Å) [MoO₄ tetrahedron, angles 104 to 124°]", "Te": "4 O (2 at 1.90 and 2 at 2.14 Å, the nearest two 103° apart)", "O1": "1 Mo at 1.71 Å", "O2": "1 Mo at 1.87 Å, 1 Cu at 2.03 Å and 1 Te at 2.14 Å", "O3": "1 Te at 1.90 Å and 2 Cu at 1.93 and 2.34 Å"}, "shortest_distances_of_other_pairs_Å": {"Cu–Mo": 3.42, "Cu–Cu": 3.68}, "lowest_mixture_of_other_formulas": [{"formula": "CuMoO4", "space_group": "P-1", "share_of_atoms": 0.667, "formation_energy_eV_per_atom": -1.69, "structure_is_from": "the Materials Project"}, {"formula": "TeO2", "space_group": "P4_32_12", "share_of_atoms": 0.333, "formation_energy_eV_per_atom": -1.121, "structure_is_from": "the Materials Project"}], "energy_above_that_mixture_meV_per_atom": 25}, "notes_on_the_results": {"notes": ["Through its 6 O, Cu shares edges with 2 Te, and corners with 4 Cu (Cu–O–Cu 119°), 2 Mo and 2 Te. Through its 4 O, Mo shares corners with 2 Cu and 2 Te. Through its 4 O, Te shares edges with 2 Cu, and corners with 2 Cu and 2 Mo.", "The strongest bonds, judged by their lengths, form layers, and the shortest contact between those is O–O at 2.81 Å.", "The magnetic order is undecided, since the lowest states are too close to rank with confidence.", "The band gap is indirect, from Γ to a point near k = (0.38, 0.19, 0). Both edges of the gap belong to the minority spin. The least direct gap within one spin lies at Γ. Here k is in the reciprocal axes of the conventional cell."]}, "run_times": {"relaxation_and_ground_state": ["The learned potential PET-MAD, first guess at the structure, which DFT may not use (18 atoms): 15 s on 4 vCPUs (AMD EPYC).", "r²SCAN+rVV10 single point, 2 runs (18 atoms): 19 s (90 k-points, light settings) and 35 s (48 k-points, spin-polarised) on 4 vCPUs (AMD EPYC).", "r²SCAN+rVV10 single point, 16 runs (spin-polarised): from 13 s (18 atoms, 100 k-points, light settings) to 53 s (36 atoms, 48 k-points, light settings) on 16 vCPUs (AMD EPYC), summing to 7.0 min.", "r²SCAN+rVV10 relaxation, 4 runs (spin-polarised): from 24 s (18 atoms, 180 k-points, 2 steps) to 41 s (36 atoms, 100 k-points, 2 steps) on 16 vCPUs (AMD EPYC), summing to 2.1 min.", "r²SCAN+rVV10 single point with band energies, 4 runs (18 atoms, spin-polarised): from 17 s (75 k-points, bands at 19 k-points) to 39 s (200 k-points, bands at 118 k-points) on 16 vCPUs (AMD EPYC), summing to 1.9 min.", "r²SCAN+rVV10+SOC single point with band energies (18 atoms, 75 k-points, bands at 19 k-points): 1.8 min on 16 vCPUs (AMD EPYC).", "Together these used 3.5 vCPU-hours."]}}